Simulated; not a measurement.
{"formula": "Mg6Bi2AsN", "space_group": "Fm-3m", "property": "spin–orbit splittings at the band edges", "method": {"name": "r²SCAN with spin–orbit coupling", "program": "dft", "known_error": "In our tests on 11 semiconductors with no atom heavier than tellurium, r²SCAN's split-off energies were typically 5% under the measured ones (in Carrier and Wei, arXiv:cond-mat/0403409), while its gaps are usually too narrow, and its spin splittings have had only one test against measurement (Sakano et al., arXiv:1205.3005)."}, "notes": ["The bands, and so the gap, were made self-consistent with spin–orbit coupling, with no atom moved.", "The crystal has an inversion, which with time reversal keeps every level twofold, so no band's spins are split.", "The remaining notes are on the crystal's structure and ground state.", "The ground state's two gaps alone don't show whether spin–orbit coupling has inverted the bands.", "Without spin–orbit coupling, the gap in r²SCAN of a compound of Pb, Bi or Po can be far wider than the real one, as it is in PbTe and Bi₂Te₃.", "With spin–orbit coupling a gap in r²SCAN is usually too narrow, unless the bands are inverted, so it needn't be nearer the real one than the gap without."], "caution": "Some of these results are doubtful; see the notes after them.", "structure": {"cell": {"a": 9.37}, "sites": [["Mg", "24e", 0.273, 0, 0], ["Bi", "8c", 0.25, 0.25, 0.25], ["As", "4a", 0, 0, 0], ["N", "4b", 0.5, 0.5, 0.5]], "relaxed_in": "r²SCAN", "starting_structure": "a calculated one from the Alexandria database"}, "values": {"r²SCAN_gap_without_the_coupling_eV": 0.7, "r²SCAN_gap_with_the_coupling_eV": 0.34, "valence_top_at": "Γ", "conduction_bottom_at": "Γ", "valence_split_off_energy_eV": 1.38, "valence_spin_splitting_meV": 0, "valence_spin_splitting_coefficient_α_eV_Å": 0, "conduction_spin_splitting_meV": 0, "conduction_spin_splitting_coefficient_α_eV_Å": 0}, "ground_state": {"method": "r²SCAN", "program": "dft", "energy_above_hull_meV_per_atom": 65, "magnetic_order": "none"}, "notes_on_the_results": {"notes": ["In so narrow a gap the coupling may have inverted the bands, which this calculation doesn't check.", "Without the coupling, the valence edge at Γ is a threefold level. With it, the edge there is fourfold, counting spins, and a twofold level lies 1.38 eV lower, which is the split-off energy.", "Without the coupling, the conduction edge isn't a threefold level that lies clear of the other bands, so it gets no split-off energy."]}, "run_times": {"this_property": ["r²SCAN+SOC single point with band energies (10 atoms, 4×4×4 k-mesh, with a search for the band edges over many further k-points): 6 s on 16 vCPUs (AMD EPYC)."]}}